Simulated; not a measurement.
{"formula": "Fe2CrO5", "space_group": "Cmcm", "property": "Bader charges", "method": {"name": "r²SCAN+U (U = 2.5 eV on Fe and 1 eV on Cr), with Bader's analysis of the density", "program": "our DFT code", "known_error": "In our tests on over 100 crystals, our DFT code's and VASP's mean charges of an element differed by 0.01 e in the median, and by about 0.3 e at most, in perchlorates, where our DFT code's match a calculation with all the electrons."}, "notes": ["Sites are numbered by element in the order of the structure's list, and are given only where an element's atoms differ by 0.05 e or more.", "A Bader charge is not an oxidation state: in a salt it's usually smaller, and in an alloy it also counts how the atoms share the space.", "Our own script averages the atoms' charges, and gives any maximum of the density on a bond between two like atoms of a non-metal or metalloid to those atoms.", "The remaining notes are on the crystal's structure and ground state.", "In our tests on oxides, the gap in r²SCAN with a U missed measured ones by 0.5 eV on average, and was about as often too wide as too narrow.", "r²SCAN+U can choose the wrong magnetic order, or give one to a crystal that really has none."], "caution": "The crystal's structure or ground state is in some doubt; see the notes after the results.", "values": {"mean_charges_e": {"Fe": 1.93, "Cr": 2.1, "O": -1.19}, "charges_of_unlike_sites_e": {"O1": -1.18, "O2": -1.14, "O3": -1.24}, "mean_basin_volumes_Å3": {"Fe": 7.9, "Cr": 7.1, "O": 13.2}}, "structure": {"cell": {"a": 3.676, "b": 9.855, "c": 9.818}, "sites": [["Fe", "8f", 0, 0.1394, 0.0647], ["Cr", "4c", 0, 0.8213, 0.25], ["O", "4c", 0, 0.257, 0.25], ["O", "8f", 0, 0.0499, 0.6188], ["O", "8f", 0, 0.3049, 0.5838]], "relaxed_in": "r²SCAN+U (U = 2.5 eV on Fe and 1 eV on Cr)", "starting_structure": "a calculated one from the Alexandria database"}, "ground_state": {"method": "r²SCAN+U", "program": "our DFT code", "energy_above_hull_meV_per_atom": 82, "magnetic_order": "antiferromagnetic"}, "notes_on_the_results": {"notes": ["The remaining notes are on the crystal's structure and ground state.", "Another structure of this formula, one from the Materials Project in space group C2/c, lies 22 meV per atom below the crystal.", "In its magnetic order, a distortion strains the crystal by up to 0.3% and shifts atoms by up to 0.01 Å, which is averaged out in the structure that is given."]}, "run_times": {"this_property": ["Our DFT code, r²SCAN+U single point with Bader charges (32 atoms, 120 k-points, spin-polarised): 79 s on 16 vCPUs (AMD EPYC)."]}}